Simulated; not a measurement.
{"formula": "Ga", "space_group": "C2/m", "property": "relaxed structure and formation energy", "method": {"name": "r²SCAN", "program": "dft", "known_error": "On elements in our tests, it missed measured volumes by 1.5% on average. Its competing phases and elements may have used any of our builds. Put on one zero, their energies agreed within 0.13 meV per atom in nine of ten, but about one magnetic run in fifty ended in another state."}, "notes": ["The hull is built from a list of measured and predicted phases of these elements, in the same method. Most of those were relaxed by a learned potential and then loosely by DFT, which in a few left the potential's cell as it was.", "The states at the Fermi level are averaged over about 0.1 eV.", "A label such as Ga1 counts that element's sites, in the structure's order."], "values": {"formation_energy_eV_per_atom": 0.087, "energy_above_hull_meV_per_atom": 87, "cohesive_energy_eV_per_atom": 2.75, "band_gap_eV": 0.0, "states_at_fermi_level_per_eV_per_atom": 0.33, "unenhanced_sommerfeld_coefficient_mJ_per_K2_per_mol_of_atoms": 0.79, "density_g_per_cm3": 6.39, "volume_Å3_per_atom": 18.12, "magnetic_order": "none", "dimensions_of_bonding": 3, "is_polar": false, "nearest_neighbours_Å": {"Ga–Ga": 2.69}, "neighbours": {"Ga1": "8 Ga (2 at 2.69, 2 at 2.77 and 4 at 2.85 Å) [hexagonal bipyramid]", "Ga2": "8 Ga at 2.69 to 2.85 Å"}}, "measured": ["Measured on Ga (Cmce): Sommerfeld coefficient 0.6 mJ/(K² mol of atoms).", "Measured on Ga (Cmce): Sommerfeld coefficient 0.596 mJ/(K²·mol of atoms).", "Measured on Ga (phase not stated): Sommerfeld coefficient 0.6 mJ/(K²·mol of atoms) (normal state, superconductivity quenched by magnetic field below Tc, low-temperature calorimetry).", "Measured on Ga (Cmce): band gap 0 eV (a metal, no gap).", "Measured on Ga (Cmce): cohesive energy 276 kJ/mol, or 2.86 eV per atom (heat of atomization).", "Measured on Ga (orthorhombic, Cmce): cohesive energy 2.81 eV per atom.", "Measured on Ga (orthorhombic, Cmce): density 5.907 g/cm³ (293 K).", "Measured on Ga (Cmce): density 5.904 g/cm³ (near STP).", "Measured on Ga (complex, Cmce): density 5.91 g/cm³ (298 K).", "Measured on Ga (Cmcm): volume 18.68 Å³/atom (257 K, diffraction).", "Measured on Ga (Cmcm): volume 18.63 Å³/atom (220 K, diffraction)."], "structure": {"cell": {"a": 7.871, "b": 2.774, "c": 5.376, "beta": 112.2}, "sites": [["Ga", "2a", 0, 0, 0], ["Ga", "4i", 0.1792, 0, 0.6614]], "relaxed_in": "r²SCAN", "before_relaxation": {"source": "a calculated one from the Alexandria database", "space_group": "P-1", "cell": {"a": 2.913, "b": 4.437, "c": 5.168, "alpha": 65.6, "beta": 88.61, "gamma": 71.36}, "sites": [["Ga", "1a", 0, 0, 0], ["Ga", "2i", 0.1712, 0.6389, 0.6689]]}}, "notes_on_the_results": {"notes": ["DFT reaches this structure both by itself and after a learned potential has taken the relaxation's first steps. No distortion of lower symmetry was looked for, except any that an order of spins or orbitals brings, so the crystal may be unstable against one.", "The crystal's relaxation began in space group P-1 with 3 atoms in the primitive cell, and ended within 0.03 Å of the higher symmetry of space group C2/m.", "The formation energy is relative to α-Ga.", "Another structure of this formula, a measured one (COD 9008085) in space group Cmce, lies 86 meV per atom below the crystal. That structure has a formation energy of 0.001 eV per atom and 19.2 Å³ per atom, and is listed with 4 atoms in its primitive cell. On its own mesh of k-points, that structure's gap is zero in r²SCAN.", "No moments survive from a start with parallel spins."]}, "run_times": {"relaxation_and_ground_state": ["The learned potential PET-MAD, first guess at the structure, which DFT may not use (3 atoms): 13 s on 4 vCPUs (AMD EPYC).", "r²SCAN single point, 2 runs (3 atoms, spin-polarised): 12 s (192 k-points) and 12 s (160 k-points) on 4 vCPUs (Intel Xeon).", "r²SCAN relaxation, 4 runs (3 atoms): from 12 s (756 k-points, 10 steps) to 48 s (4,224 k-points, 9 steps) on 16 vCPUs (Intel Xeon), summing to 2.2 min.", "r²SCAN relaxation, 2 runs (3 atoms): 15 s (270 k-points, 9 steps) and 19 s (336 k-points, 7 steps) on 4 vCPUs (Intel Xeon).", "r²SCAN single point with band energies (3 atoms, 960 k-points, bands at 2,114 k-points): 13 s on 16 vCPUs (Intel Xeon).", "Together these used 43 vCPU-minutes."]}}